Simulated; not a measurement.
{"formula": "SrLaMgNbO6", "space_group": "I-4", "property": "refractive index and optical absorption", "method": {"name": "r²SCAN by independent particles, moved to HSE06's gap, without excitons, local fields, phonons or spin–orbit coupling", "program": "dft", "known_error": "In our tests on 54 crystals with direct gaps over 1.2 eV, it missed the refractive index measured below the gap by 3% on average, while Abbe numbers were about a quarter too high, and absorption near the edge was often only half the measured."}, "notes": ["r²SCAN misplaces the f levels of La, so the transitions from or to them are unreliable.", "The onsets share the error of HSE06's gap. In our tests on 35 oxides of early transition metals to which it gave over 4 eV, HSE06's gap was always wider than the measured one, mostly an edge of absorption, by 1.0 eV on average.", "Coordinates of k are in the reciprocal axes of the conventional cell.", "The remaining notes are on the crystal's structure and ground state.", "In a wide-gap oxide of Ti, V, Nb, Ta, Mo or W, the gap in r²SCAN is typically 0 to 15% below the measured edge of absorption, by our tests."], "values": {"refractive_index_at_long_wavelengths": 2.06, "electronic_permittivity": 4.25, "refractive_index_at_589_nm": 2.11, "refractive_index_at_589_nm_by_polarisation": {"across c": 2.09, "along c": 2.14}, "birefringence_at_long_wavelengths": 0.042, "birefringence_at_589_nm": 0.045, "abbe_number": 33, "onset_of_direct_absorption_at_1_per_μm_eV": 5.34, "onset_above_band_gap_eV": 0.18, "onset_of_direct_absorption_at_10_per_μm_eV": 5.49, "direct_absorption_at_589_nm_per_μm": 0, "efficiency_of_an_ideal_solar_cell_0.5_μm_thick_by_direct_absorption_percent": 0.0}, "structure": {"cell": {"a": 5.595, "c": 8.054}, "sites": [["Sr", "2a", 0, 0, 0], ["La", "2b", 0, 0, 0.5], ["Mg", "2c", 0, 0.5, 0.25], ["Nb", "2d", 0, 0.5, 0.75], ["O", "4f", 0, 0.5, 0.5041], ["O", "8g", 0.1883, 0.1996, 0.7405]], "relaxed_in": "r²SCAN", "starting_structure": "a calculated one from the Alexandria database"}, "ground_state": {"method": "r²SCAN", "program": "dft", "energy_above_hull_meV_per_atom": 1, "magnetic_order": "none"}, "notes_on_the_results": {"notes": ["Every transition is moved up by 1.11 eV, which makes the least direct gap 5.19 eV, as in HSE06. The band gap in HSE06 is 5.16 eV, and without phonons nothing is absorbed between the two.", "The transition across r²SCAN's least direct gap, at the zone-boundary point k = (0.5, 0.5, 0), is forbidden or nearly so: its Kane energy 2|p|²/m is under 0.01 eV. The first transition at that point whose mean Kane energy is 1 eV or more lies 0.47 eV higher.", "The polarisations' onsets lie close together: their spread, from where one reaches 1 per μm to where all do, is 0.02 eV.", "Up to 12 eV, the mean ε₂, smoothed, has peaks of 5.7 at 5.9 eV, 6.3 at 6.6 eV and 6.5 at 11.2 eV."]}, "run_times": {"this_property": ["HSE06 single point with band energies (10 atoms, 4×4×4 k-mesh, bands at 4 k-points): 19 s on 16 vCPUs (AMD EPYC).", "r²SCAN single point with independent-particle optics, 2 runs (10 atoms, 5×5×5 k-mesh): 16 s (1 k-point for the optics, 40 empty bands) and 3.0 min (51 empty bands) on 4 vCPUs (AMD EPYC).", "Together these used 18 vCPU-minutes."]}}